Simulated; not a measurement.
{"material": "amorphous Si₁₅Ge₁₂Se₇₃", "nominal_atomic_percent": {"Ge": 12.0, "Se": 73.0, "Si": 15.0}, "how_its_cells_were_made": "A learned potential (a NEP) cooled 6 melts of about 100 atoms (starting temperature 1200 K) at 0.7 K/ps, under 0.3 GPa, and another, PET-MAD, annealed them. VASP, in r²SCAN+rVV10 without spin, then relaxed each glass's atoms and volume at 0 K. The melts were cooled under a load, which was chosen to bring six trial glasses near their measured densities. So fast a quench leaves more disorder than a real glass has, and the composition may really crystallise or unmix.", "cell": "Number 4 of 6. One cell's values scatter about the glass's.", "atoms_in_the_cell": {"Ge": 12, "Se": 73, "Si": 15}, "structure": {"method": "A learned potential's quench, last relaxed in r²SCAN+rVV10 by our DFT code.", "cubic_cell_side_angstrom": 14.598, "positions_angstrom": {"Ge": [[6.47, 6.74, 10.51], [7.44, 9.36, 4.88], [4.44, 1.83, 2.15], [8.42, 6.82, 13.68], [11.74, 7.91, 10.57], [1.24, 7.16, 5.96], [6.87, 1.29, 9.59], [12.88, 5.22, 4.55], [10.65, 7.96, 4.98], [3.53, 6.07, 10.4], [10.54, 4.97, 12.44], [7.85, 3.98, 8.32]], "Se": [[7.79, 6.33, 8.58], [0.55, 2.09, 2.76], [10.14, 0.51, 6.16], [8.71, 14.17, 1.03], [5.72, 4.75, 3.84], [2.49, 2.71, 11.71], [7.42, 3.21, 3.42], [7.91, 7.57, 1.29], [8.25, 4.57, 12.96], [12.02, 14.36, 2.55], [11.41, 13.64, 13.45], [10.26, 12.1, 8.44], [4.13, 14.14, 2.77], [5.35, 4.78, 11.23], [5.81, 0.95, 11.69], [11.83, 5.88, 2.5], [0.82, 6.78, 8.28], [0.35, 11.04, 13.79], [11.99, 2.69, 8.27], [5.6, 9.34, 3.4], [8.42, 7.2, 4.92], [7.18, 8.22, 12.23], [10.1, 9.54, 11.04], [10.11, 10.61, 0.49], [12.49, 8.92, 8.51], [6.19, 9.61, 6.89], [6.13, 0.64, 5.58], [0.39, 4.42, 14.53], [4.92, 11.95, 10.1], [13.68, 7.99, 11.95], [3.34, 2.1, 0.06], [11.01, 5.69, 10.2], [10.64, 14.06, 9.72], [5.91, 12.51, 13.68], [2.29, 9.64, 2.4], [11.11, 2.61, 0.53], [7.94, 12.17, 12.49], [2.63, 13.55, 12.23], [3.9, 3.25, 4.01], [0.82, 12.95, 2.08], [7.83, 9.8, 0.68], [13.41, 13.9, 7.13], [11.63, 8.19, 2.83], [14.46, 8.99, 5.34], [14.57, 12.18, 4.16], [7.38, 13.83, 8.57], [9.04, 4.13, 6.23], [9.1, 10.97, 4.37], [4.62, 8.05, 9.75], [5.37, 13.88, 7.35], [1.68, 12.69, 8.49], [1.9, 9.93, 10.75], [0.59, 8.28, 1.51], [8.81, 2.62, 10.01], [13.11, 11.81, 10.84], [14.51, 0.63, 14.23], [14.13, 4.26, 10.78], [11.84, 3.03, 12.91], [3.58, 7.16, 5.49], [3.1, 11.05, 5.68], [5.8, 2.78, 8.03], [12.0, 6.51, 6.31], [12.1, 2.95, 4.48], [14.1, 0.52, 10.71], [0.67, 5.23, 4.64], [1.42, 1.9, 8.16], [2.43, 5.07, 8.54], [6.27, 13.84, 3.73], [10.64, 10.13, 5.96], [6.59, 2.47, 1.35], [2.21, 6.49, 12.33], [10.81, 6.94, 13.73], [13.64, 9.84, 0.73]], "Si": [[9.48, 12.6, 14.16], [1.36, 10.37, 4.36], [1.13, 2.36, 0.57], [11.54, 10.65, 9.67], [10.78, 2.69, 6.32], [2.65, 12.07, 10.47], [4.48, 9.27, 5.4], [0.74, 2.4, 10.27], [0.36, 14.53, 8.69], [14.15, 0.22, 1.84], [11.62, 0.46, 7.89], [4.9, 13.45, 11.84], [10.85, 0.33, 0.65], [1.19, 4.48, 12.38], [14.43, 10.15, 11.73]]}}, "density": {"method": "The volume that VASP's r²SCAN+rVV10 gave after the learned potential's quench.", "known_error": "It was about 4% under the measured density in 32 chalcogenide glasses and films.", "g_per_cm3": 3.77}, "thermal_conductivity": {"method": "Calculated by the harmonic theory of Allen and Feldman, in r²SCAN+rVV10 without spin, by our plane-wave PAW DFT code. That relaxed the cell's atoms again at its volume, to 0.003 eV/Å, and found its force constants by perturbation theory, at 300 eV and Γ. They were interpolated to 4×4×4 wavevectors, with the long-ranged forces of the Born charges. A mode's diffusivity sums its couplings to the others by the heat flux, and we gave that sum's delta function a Gaussian's standard deviation of 0.43 meV, which is four spacings of the lower half of the modes. The modes have Bose–Einstein statistics, and the structure is frozen at every temperature. Anharmonicity, the long free paths of sound waves, any electrons' heat and a film's interfaces are left out.", "known_error": "It usually reads low, and it failed its check on changes. For about 35 chalcogenide glasses and films at room temperature, it gave a median of about 0.75 of the measured value, and 0.6 to 1.15 for eight in ten. Most bulk selenides read about 0.7, as did Ge₂Sb₂Te₅, the best-measured film, while one laboratory's films and two Te-rich glasses mostly read high. It followed the changes among bulk Ge–Ga–Se glasses, but among like tellurides it did worse than assuming none. Other temperatures are unchecked, and many such glasses soften or crystallise below 600 K.", "at_300_k_w_per_m_k": 0.142, "along_x_y_and_z_at_300_k_w_per_m_k": [0.178, 0.128, 0.121], "by_temperature_w_per_m_k": {"100 K": 0.126, "150 K": 0.134, "200 K": 0.139, "250 K": 0.141, "300 K": 0.142, "400 K": 0.144, "500 K": 0.145, "600 K": 0.145}}, "dielectric_response": {"method": "Perturbation theory in r²SCAN+rVV10 by our DFT code, on one shifted k-point, with the ions' part from the harmonic modes at Γ. One soft mode can dominate that part in a cell.", "known_error": "These weren't checked against measurements, and defect levels in a quenched cell's gap can inflate them. In 99 chalcogenide cells the electronic constant was a median 6% above that of a method in VASP, and the static one 9%.", "electronic_dielectric_constant": 5.4, "static_dielectric_constant": 6.76, "mean_born_charges_e": {"Ge": 2.28, "Se": -0.86, "Si": 2.35}}, "run_times": ["r²SCAN+rVV10 relaxation, perturbation theory with a field and Allen–Feldman sums in our DFT code (100 atoms): 1,112 s on 16 vCPUs (AMD EPYC)."]}